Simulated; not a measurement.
{"material": "Hf on β-Ga₂O₃(001)", "family": "contacts to zinc oxide and gallium oxide", "design": {"semiconductor": "beta-Ga2O3", "face": "(001)", "contact": "Hf"}, "name": "Hf on β-Ga₂O₃(001)", "semiconductor": "beta-Ga2O3", "semiconductor_face": "(001)", "contact": "Hf", "contact_structure": "hcp", "contact_space_group": "P6_3/mmc", "spin": "none, so any magnetic order is left out", "terminating_element": null, "segregated_element": null, "method": "Periodic cells of alternating semiconductor and contact, each with two interfaces and its own orientation of the contact, which takes the strain. The learned potential PET-MAD chose each cell's endings and arrangement. The DFT code then relaxed all but the semiconductor's middle in r²SCAN (PAW, 480 eV). A barrier joins r²SCAN's Fermi level to the bulk's HSE06 band edges through the electrostatic potential in that middle. It and the interface energy are means of the cell's two interfaces. The interface energy is against the bulk semiconductor and the strained contact, whose strain energy is the learned potential's, at the chemical potentials given, which are in the middle of any range that is left free, and against the pure element for any added atoms. That with no reservoir has each cell at the potentials that favour it least, of those that the two crystals allow. A relaxation has settled once its forces are under 0.12 eV/Å and the next step promises under 0.03 eV, or once they are under 0.35 eV/Å and two steps have gained under 0.03 eV.", "check_against_measurements": {"summary": "This method failed its comparison with measurements on such contacts. Against published electron barriers of 28 contacts on ZnO and β-Ga₂O₃, it was 0.57 eV off (root mean square), and 0.28 eV too low on average. The difference between two contacts was 0.75 eV off, which is worse than the 0.25 eV of predicting none, as it makes barriers vary with the metal far more than measured ones do. Compounds and interface energies are unchecked. That comparison came before the search was made to favour stoichiometric faces, and a rerun of most of its cases was still worse than predicting none. The calculated gaps of ZnO and β-Ga₂O₃ are only 2.50 and 4.19 eV, against a measured 3.35 (as quoted in Allen's thesis, University of Canterbury, 2008) and 4.88 (as quoted by Mock et al., Physical Review B 96, 245205, 2017), so hole barriers are probably too low. So these values are this method's, and aren't known to be a real contact's.", "properties": {}}, "notes": ["every interface is clean and at 0 K; the search lets the outer 3 to 4 Å of each crystal mix, which for a reactive metal can take up most or all of the contact, as that may be only 11 Å thick", "the search is short and can miss the lowest arrangement, and the barriers have no image lowering or band bending", "the k-mesh is shifted to leave out the zone's centre, so states at a band's very edge aren't sampled; a negative barrier means that the Fermi level lies in the band, and its size is rough", "in choosing the cells, any more or less O than a stoichiometric face has was priced at whichever end of the semiconductor's range of chemical potentials favours it least"], "caution": "Some of these results are doubtful; see the notes after them.", "electron_barrier_eV": -0.04, "hole_barrier_eV": 4.23, "hse06_band_gap_eV": 4.19, "interface_energy_J_per_m2": -5.8, "interface_energy_with_no_reservoir_J_per_m2": -2.99, "values_are": "means over the cells", "cells_without_a_result": 0, "barrier_standard_error_eV": 0.32, "barrier_standard_error_is": "from the difference between a cell's two interfaces", "chemical_potentials_against_the_elements_eV": {"Ga": -2.61, "O": -1.74, "Hf": 0.0}, "cells": [{"contact_face": "(10-11)", "contact_strains_percent": [2.8, -1.6], "area_angstrom2": 37.2, "formula": "Ga31Hf22O54", "electron_barrier_eV": -0.04, "hole_barrier_eV": 4.23, "interface_energy_J_per_m2": -5.8, "rough_electron_barriers_at_the_semiconductors_upper_and_lower_faces_from_the_field_in_its_middle_eV": [-0.36, 0.28], "k_mesh": [4, 4, 1], "largest_force_eV_per_angstrom": 0.204, "relaxation_settled": true, "thickest_mixed_layer_angstrom": 2.2, "contact_atoms": 22, "contact_atoms_over_3.6_angstrom_from_the_semiconductors": 10, "structure_from_the_learned_potential": {"lattice_angstrom": [[-6.077, 0.0, 0.0], [1.519, -6.128, 0.0], [-2.28, 1.08, 36.332]], "species": ["Hf", "Hf", "Hf", "Hf", "O", "O", "O", "O", "Ga", "Hf", "Hf", "O", "O", "Ga", "Ga", "O", "O", "O", "O", "Ga", "Ga", "O", "O", "Ga", "Ga", "O", "O", "O", "O", "Ga", "Ga", "O", "O", "Ga", "Ga", "O", "O", "O", "O", "Ga", "Ga", "O", "O", "Ga", "Ga", "O", "O", "O", "O", "Ga", "Ga", "O", "O", "Ga", "Ga", "O", "O", "O", "O", "Ga", "Ga", "O", "O", "Ga", "Ga", "O", "O", "O", "O", "Ga", "Ga", "O", "O", "Ga", "Ga", "O", "O", "O", "O", "Ga", "Ga", "Ga", "O", "Ga", "O", "O", "O", "O", "O", "Hf", "Hf", "Hf", "O", "O", "Hf", "Hf", "Hf", "Hf", "Hf", "Hf", "Hf", "Hf", "Hf", "Hf", "Hf", "Hf", "Hf"], "cartesian_positions_angstrom": [[-3.965, -4.633, -13.836], [-4.355, -1.476, -13.717], [-1.261, -3.071, -13.613], [-0.303, -6.072, -12.733], [-3.145, -3.161, -12.693], [-0.036, -4.1, -12.297], [-4.868, -1.759, -11.633], [-1.376, -1.688, -11.686], [-3.103, -5.916, -11.514], [-3.119, -2.37, -10.635], [-0.071, -2.78, -10.423], [-1.749, -3.745, -9.966], [-4.488, -3.674, -9.845], [-1.568, -5.649, -9.466], [-4.499, -5.613, -9.462], [-0.055, -1.477, -8.846], [-3.037, -1.455, -8.793], [-0.007, -5.456, -8.254], [-3.034, -5.526, -8.119], [-1.524, -1.323, -7.427], [-4.555, -1.307, -7.389], [-1.517, -3.228, -7.167], [-4.564, -3.208, -7.133], [-0.001, -4.188, -6.796], [-3.04, -4.171, -6.786], [-0.014, -0.918, -6.29], [-3.023, -0.914, -6.277], [-3.039, -4.659, -5.041], [-0.001, -4.667, -5.048], [0.0, -1.377, -4.484], [-3.038, -1.377, -4.484], [-4.557, -2.371, -4.196], [-1.519, -2.371, -4.196], [-4.557, -4.28, -3.866], [-1.519, -4.28, -3.866], [0.0, -0.043, -3.178], [-3.038, -0.043, -3.178], [-3.038, -4.115, -2.462], [0.0, -4.115, -2.462], [-3.038, -6.005, -1.775], [0.0, -6.005, -1.775], [-4.557, -1.787, -1.445], [-1.519, -1.787, -1.445], [-3.038, -2.78, -1.156], [0.0, -2.78, -1.156], [-4.557, -5.652, -0.616], [-1.519, -5.652, -0.616], [-3.038, -3.248, 0.616], [0.0, -3.248, 0.616], [-4.557, -6.119, 1.156], [-1.519, -6.119, 1.156], [-4.557, -0.985, 1.445], [-1.519, -0.985, 1.445], [-4.557, -2.894, 1.775], [-1.519, -2.894, 1.775], [-4.557, -4.785, 2.462], [-1.519, -4.785, 2.462], [-3.038, -2.729, 3.178], [0.0, -2.729, 3.178], [-3.038, -4.619, 3.866], [0.0, -4.619, 3.866], [-4.557, -0.401, 4.196], [-1.519, -0.401, 4.196], [-3.038, -1.394, 4.484], [0.0, -1.394, 4.484], [-4.558, -4.259, 5.073], [-1.518, -4.257, 5.071], [-3.038, -1.858, 6.282], [-0.002, -1.854, 6.285], [-1.517, -4.704, 6.821], [-4.557, -4.706, 6.825], [-3.036, -5.686, 7.233], [0.0, -5.686, 7.247], [-4.559, -1.492, 7.392], [-1.519, -1.493, 7.394], [-1.514, -3.388, 8.198], [-4.559, -3.385, 8.199], [-3.04, -1.317, 8.815], [0.003, -1.314, 8.831], [-3.037, -3.158, 9.539], [0.0, -3.156, 9.556], [-1.522, -6.078, 10.016], [-3.036, -5.044, 10.039], [-4.544, -6.092, 10.054], [0.008, -5.053, 10.087], [-1.528, -2.756, 10.845], [-4.553, -2.784, 10.862], [-3.04, -0.593, 11.776], [0.043, -0.613, 11.819], [-3.047, -2.615, 12.582], [0.007, -2.621, 12.611], [0.014, -5.772, 12.94], [-1.529, -4.211, 13.033], [-4.475, -4.29, 13.056], [-2.991, -5.88, 13.076], [-1.426, -3.955, 15.242], [-2.207, -0.91, 15.356], [-4.566, -4.614, 15.424], [-5.286, -1.552, 15.5], [-2.447, -5.7, 17.769], [-3.239, -2.708, 17.64], [-0.926, -0.414, 18.026], [-0.166, -3.51, 17.971], [-4.144, -4.438, 20.482], [-4.961, -1.516, 20.022], [-1.216, -5.595, 20.673], [-1.836, -2.323, 20.274]]}, "structure_relaxed_in_r2scan": {"lattice_angstrom": [[-6.077, 0.0, 0.0], [1.519, -6.128, 0.0], [-2.209, 1.221, 36.251]], "species": ["Hf", "Hf", "Hf", "Hf", "O", "O", "O", "O", "Ga", "Hf", "Hf", "O", "O", "Ga", "Ga", "O", "O", "O", "O", "Ga", "Ga", "O", "O", "Ga", "Ga", "O", "O", "O", "O", "Ga", "Ga", "O", "O", "Ga", "Ga", "O", "O", "O", "O", "Ga", "Ga", "O", "O", "Ga", "Ga", "O", "O", "O", "O", "Ga", "Ga", "O", "O", "Ga", "Ga", "O", "O", "O", "O", "Ga", "Ga", "O", "O", "Ga", "Ga", "O", "O", "O", "O", "Ga", "Ga", "O", "O", "Ga", "Ga", "O", "O", "O", "O", "Ga", "Ga", "Ga", "O", "Ga", "O", "O", "O", "O", "O", "Hf", "Hf", "Hf", "O", "O", "Hf", "Hf", "Hf", "Hf", "Hf", "Hf", "Hf", "Hf", "Hf", "Hf", "Hf", "Hf", "Hf"], "cartesian_positions_angstrom": [[-3.761, -4.643, -13.887], [-4.238, -1.513, -13.706], [-1.157, -2.963, -13.573], [-0.164, -6.014, -12.759], [-3.06, -3.174, -12.64], [-0.078, -4.08, -12.179], [-4.77, -1.736, -11.624], [-1.298, -1.622, -11.651], [-3.131, -5.905, -11.553], [-3.034, -2.349, -10.642], [-0.005, -2.784, -10.448], [-1.689, -3.697, -9.903], [-4.41, -3.639, -9.832], [-1.568, -5.616, -9.492], [-4.496, -5.582, -9.459], [-0.017, -1.509, -8.789], [-3.019, -1.45, -8.751], [0.011, -5.46, -8.193], [-3.033, -5.512, -8.082], [-1.514, -1.305, -7.439], [-4.555, -1.299, -7.414], [-1.51, -3.207, -7.073], [-4.557, -3.195, -7.054], [0.005, -4.188, -6.79], [-3.034, -4.166, -6.784], [-0.008, -0.897, -6.26], [-3.026, -0.902, -6.254], [-3.037, -4.643, -5.011], [0.002, -4.649, -5.016], [0.0, -1.377, -4.484], [-3.038, -1.377, -4.484], [-4.557, -2.371, -4.196], [-1.519, -2.371, -4.196], [-4.557, -4.28, -3.866], [-1.519, -4.28, -3.866], [0.0, -0.043, -3.178], [-3.038, -0.043, -3.178], [-3.038, -4.115, -2.462], [0.0, -4.115, -2.462], [-3.038, -6.005, -1.775], [0.0, -6.005, -1.775], [-4.557, -1.787, -1.445], [-1.519, -1.787, -1.445], [-3.038, -2.78, -1.156], [0.0, -2.78, -1.156], [-4.557, -5.652, -0.616], [-1.519, -5.652, -0.616], [-3.038, -3.248, 0.616], [0.0, -3.248, 0.616], [-4.557, -6.119, 1.156], [-1.519, -6.119, 1.156], [-4.557, -0.985, 1.445], [-1.519, -0.985, 1.445], [-4.557, -2.894, 1.775], [-1.519, -2.894, 1.775], [-4.557, -4.785, 2.462], [-1.519, -4.785, 2.462], [-3.038, -2.729, 3.178], [0.0, -2.729, 3.178], [-3.038, -4.619, 3.866], [0.0, -4.619, 3.866], [-4.557, -0.401, 4.196], [-1.519, -0.401, 4.196], [-3.038, -1.394, 4.484], [0.0, -1.394, 4.484], [-4.559, -4.278, 5.042], [-1.518, -4.28, 5.041], [-3.04, -1.88, 6.25], [-0.003, -1.865, 6.259], [-1.52, -4.714, 6.821], [-4.56, -4.71, 6.825], [-3.042, -5.712, 7.149], [0.001, -5.711, 7.171], [-4.558, -1.521, 7.398], [-1.525, -1.522, 7.4], [-1.514, -3.394, 8.155], [-4.566, -3.393, 8.164], [-3.047, -1.301, 8.778], [-0.002, -1.301, 8.788], [-3.046, -3.145, 9.58], [-0.01, -3.145, 9.605], [-1.531, -6.087, 10.016], [-3.042, -5.049, 9.974], [-4.542, -6.102, 10.052], [0.006, -5.065, 10.058], [-1.542, -2.744, 10.777], [-4.555, -2.794, 10.803], [-3.061, -0.58, 11.757], [0.066, -0.592, 11.806], [-3.02, -2.561, 12.669], [0.028, -2.553, 12.698], [0.018, -5.713, 12.872], [-1.512, -4.186, 12.996], [-4.477, -4.237, 13.063], [-2.974, -5.824, 13.096], [-1.427, -4.075, 15.248], [-2.133, -0.919, 15.321], [-4.54, -4.508, 15.379], [-5.22, -1.501, 15.569], [-2.429, -5.668, 17.692], [-3.155, -2.679, 17.61], [-0.886, -0.375, 18.016], [-0.086, -3.491, 17.97], [-4.092, -4.464, 20.133], [-4.793, -1.452, 19.939], [-1.063, -5.495, 20.542], [-1.698, -2.279, 20.257]]}}], "notes_on_the_results": {"notes": ["in cell 1 one or more of the contact's atoms have at least four O neighbours, as in their oxide, which the mixed layer's thickness can miss; the barrier is that of this reacted interface", "in cell 1 the two interfaces together hold much more O than the semiconductor's formula gives, as the search could add and remove atoms; a real contact with less O to draw on could have another barrier", "at electron barriers under 0.31 eV the Fermi level is inside r²SCAN's own conduction band, whose electrons may hold the barrier up", "in its cell the two crystals have mixed, so the interface isn't abrupt: the barrier there is that of the mixed layer found, and not of the contact's own crystal and face, and the interface energy includes the heat of that reaction, as far as this thin cell and short search let it go", "the search could add or remove atoms at the chemical potentials given, as if from a reservoir, and the interface energy includes what that gained; had the two crystals been their only source, with pure elements left over, the same cells would give −2.99 J/m², or less if those elements reacted in turn", "the valence edge is the highest level on the k-mesh, without spin–orbit coupling, so the gap and the hole barrier may be a little over this method's converged values"]}, "run_times": ["structure search with the learned potential PET-MAD, 3 runs (107 to 111 atoms): 395 to 634 s each on 16 vCPUs (AMD EPYC, Intel Xeon).", "r²SCAN relaxation (107 atoms): 173 s on 16 vCPUs (Intel Xeon).", "r²SCAN single point (107 atoms): 463 s on 16 vCPUs (Intel Xeon)."]}